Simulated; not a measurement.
{"formula": "ScFeC2", "space_group": "P4/nmm", "property": "electric field gradients and quadrupole couplings", "method": {"name": "r²SCAN", "program": "dft", "known_error": "In our tests on 74 crystals, none a known magnet or with a U, 83 quadrupole couplings lay typically 10% from the measured ones, but small ones can be far off, and in four salts with nearly degenerate d orbitals Fe's Mössbauer splittings were mostly 1.6 to 3 times too large."}, "notes": ["The gradients are for atoms at rest. Vzz is the tensor's principal value of largest size. A coupling is the size of eQVzz/h, for the isotope's tabulated quadrupole moment Q (Stone, IAEA, INDC(NDS)-0833, 2021). A site's number counts its element's sites in the structure's order.", "The gradients are those of the magnetic state, whose order, uneven filling of the orbitals or slight distortion can give a site a gradient or an asymmetry that the structure's symmetry forbids. Where it makes a site's atoms differ, the largest is given. An NQR line leaves out the hyperfine field of that order, which would split it.", "The remaining notes are on the crystal's structure and ground state.", "r²SCAN puts the magnetic metals Cr, Fe and Co too low in energy beside many of their compounds, so one that has been made can seem unstable, most of all where that element is among its competing phases.", "r²SCAN can give a metal moments that are too large, or that the real one lacks, and can choose the wrong order."], "caution": "Some of these results are doubtful; see the notes after them.", "values": {"sites": {"Sc": {"Vzz_1e21_V_per_m2": -0.59, "asymmetry": 0.0, "Vzz_axis": "along c (towards a neighbouring C)", "isotope": "45Sc", "quadrupole_coupling_size_MHz": 3.13, "highest_NQR_line_MHz": 0.671}, "Fe": {"Vzz_1e21_V_per_m2": 0.87, "asymmetry": 0.0}, "C1": {"Vzz_1e21_V_per_m2": -2.22, "asymmetry": 0.0}, "C2": {"Vzz_1e21_V_per_m2": -2.86, "asymmetry": 0.0}}}, "structure": {"origin_choice": 2, "cell": {"a": 3.328, "c": 7.491}, "sites": [["Sc", "2c", 0.25, 0.25, 0.3484], ["Fe", "2a", 0.75, 0.25, 0], ["C", "2c", 0.25, 0.25, 0.6421], ["C", "2c", 0.25, 0.25, 0.8266]], "relaxed_in": "r²SCAN", "starting_structure": "a calculated one from the Materials Project"}, "ground_state": {"method": "r²SCAN", "program": "dft", "energy_above_hull_meV_per_atom": 39, "magnetic_order": "antiferromagnetic"}, "notes_on_the_results": {"notes": ["At Fe, C1 and C2, a coarser mesh of k-points may change the gradient by up to a quarter, or by 0.04 × 10²¹ V/m² where it is small.", "The remaining notes are on the crystal's structure and ground state.", "Learned potentials relaxed some other structures of this formula and put them higher, and DFT didn't calculate them, so one may still be lower."]}, "run_times": {"this_property": ["r²SCAN single point with electric field gradients, 2 runs (16 atoms, spin-polarised): 12 s (512 k-points) and 13 s (1,176 k-points) on 16 vCPUs (AMD EPYC)."]}}